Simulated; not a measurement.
{"series": "Al(C2H5)* → Al* + C2H5* on Al₃Sc(111)", "what_changes": "the layer that covers the face", "about": "These values are gathered from the members' own records, and the series may have further members that aren't given here. A pair of members is compared in the methods that have both. The methods disagree on it if two put it in opposite orders, each by more than any stated margin, and it's otherwise too close to tell if one is within that margin. Signs are counted likewise. A percentage is null where the mean size is within the margin. Agreement between methods doesn't show that they're right.", "quantities": [{"quantity": "the top above the reactants, in eV", "methods_and_checks": ["Plane-wave PAW DFT. rev-vdW-DF2 made the structures and vibrations, from starts that learned potentials proposed, and r²SCAN+rVV10, optB88-vdW and RPBE are single points on those structures. optB88-vdW is close kin to rev-vdW-DF2, so their agreement shows little. RPBE has no dispersion, so it binds large fragments too weakly, to the slab and to each other. A star marks what is adsorbed. Energies are electronic, with no zero-point energy unless they say so. PET-MAD ran with D3 dispersion. A covered cell keeps its whole layer, and no barrier to getting through that is counted. Against 15 barriers of small molecules on Ru, Rh, Ir and NiAl, derived from measurements (three are those of functionals that match molecular beams, one of them RPBE), the mean absolute error was 0.41 eV (46% of the mean size) in rev-vdW-DF2, 0.50 (55%) in r²SCAN+rVV10, 0.35 (39%) in optB88-vdW and 0.16 (18%) in RPBE. On average rev-vdW-DF2 put the 7 from the gas 0.56 eV (77%) too low, the 5 splittings on the surface 0.29 eV (31%) too low and the 3 recombinations 0.28 eV (22%) too high. In rev-vdW-DF2, 29 differences between them of over 0.2 eV (0.87 on average) were 58% off, and 86% had the right sign. So rev-vdW-DF2 missed our pass mark (0.2 eV and 25%, with differences under 50% off and 85% right in sign). RPBE met it. Trends between faces are barely tested. No measured case had a halogen, a precursor or a large ligand, or was on Mo or a silicide. That check is of clean faces. Among spectators only two values were checked, water's binding among O on Ru and CO's barrier to burning among O on Rh (with 0.44 of a layer, against the measured 0.5), and the mean absolute error was 0.18 eV (20% of the mean size) in rev-vdW-DF2, 0.33 (37%) in r²SCAN+rVV10, 0.18 (21%) in optB88-vdW and 0.27 (30%) in RPBE. These are too few for a pass."], "members": [{"member": "none", "rev-vdW-DF2": 1.14, "r²SCAN+rVV10": 1.31, "optB88-vdW": 1.14, "RPBE": 1.38}, {"member": "Al*, 16 in the cell, or 13.8 a nm²", "note": "Its own record lists doubts.", "rev-vdW-DF2": 0.78, "r²SCAN+rVV10": 0.96, "optB88-vdW": 0.77, "RPBE": 0.92}], "agreement": {"margin": 0.05, "all methods but RPBE": {"on_each_member's_sign": {"agree": 2, "disagree": 0}, "on_each_pair's_order": {"agree": 1, "disagree": 0}}, "all methods": {"on_each_member's_sign": {"agree": 2, "disagree": 0}, "on_each_pair's_order": {"agree": 1, "disagree": 0}}, "r²SCAN+rVV10 against rev-vdW-DF2": {"on_each_member's_sign": {"agree": 2, "disagree": 0}, "on_each_pair's_order": {"agree": 1, "disagree": 0}, "mean_difference": 0.175, "mean_absolute_difference_as_percent_of_the_mean_size": 18.2, "mean_absolute_difference_in_changes_between_members_as_percent_of_their_mean_size": 2.8}, "optB88-vdW against rev-vdW-DF2": {"on_each_member's_sign": {"agree": 2, "disagree": 0}, "on_each_pair's_order": {"agree": 1, "disagree": 0}, "mean_difference": -0.005, "mean_absolute_difference_as_percent_of_the_mean_size": 0.5, "mean_absolute_difference_in_changes_between_members_as_percent_of_their_mean_size": 2.8}, "RPBE against rev-vdW-DF2": {"on_each_member's_sign": {"agree": 2, "disagree": 0}, "on_each_pair's_order": {"agree": 1, "disagree": 0}, "mean_difference": 0.19, "mean_absolute_difference_as_percent_of_the_mean_size": 19.8, "mean_absolute_difference_in_changes_between_members_as_percent_of_their_mean_size": 27.8}}}]}